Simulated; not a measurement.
{"formula": "Na2PbF4", "space_group": "Fd-3m", "property": "effective masses", "method": {"name": "r²SCAN without spin–orbit coupling or phonons, as the bare bands' conductivity masses, averaged over each edge's carriers at 300 K", "program": "The DFT code and BoltzTraP2 26.3.1"}, "notes": ["The distance to the next band is the least at one k-point, among the states within 0.1 eV of the edge.", "Spin–orbit coupling on its heavy atoms can change the masses markedly.", "Coordinates of k are in the reciprocal axes of the conventional cell.", "The remaining notes are on the crystal's structure and ground state.", "Without spin–orbit coupling, the gap in r²SCAN of a halide of Tl or Pb is typically about 10% too narrow.", "With spin–orbit coupling a gap in r²SCAN is usually too narrow, so it needn't be nearer the real one than the gap without."], "caution": "Some of these results are doubtful; see the notes after them.", "structure": {"origin_choice": 2, "cell": {"a": 9.67}, "sites": [["Na", "16c", 0, 0, 0], ["Pb", "8b", 0.375, 0.375, 0.375], ["F", "32e", 0.2374, 0.2374, 0.2374]], "relaxed_in": "r²SCAN", "starting_structure": "a calculated one from the Alexandria database"}, "values": {"electron_mass_mₑ": 1.6, "electron_density_of_states_mass_mₑ": 7.4, "effective_density_of_conduction_states_at_300_K_per_cm3": 5e+20, "conduction_bottom_at": "near k = (0.65, 0.65, 0)", "distance_to_the_next_conduction_band_eV": 0.1, "hole_mass_mₑ": 5.3, "hole_density_of_states_mass_mₑ": 22, "effective_density_of_valence_states_at_300_K_per_cm3": 2.5e+21, "valence_top_at": "near k = (0.87, 0.06, 0.06)", "distance_to_the_next_valence_band_eV": 0.0}, "ground_state": {"method": "r²SCAN", "program": "dft", "energy_above_hull_meV_per_atom": 78, "magnetic_order": "none"}, "notes_on_the_results": {"notes": ["With spin–orbit coupling the conduction bottom is at Γ, so the electrons' masses may differ from these.", "The remaining notes are on the crystal's structure and ground state.", "The crystal's relaxation began in space group I4_1/amd with 14 atoms in the primitive cell, and ended within 0.03 Å of the higher symmetry of space group Fd-3m."], "on_the_method": {"known_error": "We have no test on bands as narrow as its holes', whose masses depend strongly on the functional, and whose real carriers often hop as small polarons."}}, "run_times": {"this_property": ["r²SCAN single point with band energies, 2 runs (14 atoms, 75 k-points): 7 s (bands at 2 k-points) and 21 s (bands at 30 k-points) on 4 vCPUs (Intel Xeon).", "r²SCAN single point with band energies, 5 runs (14 atoms, 75 k-points): from 6 s (bands at 252 k-points) to 38 s (bands at 320 k-points) on 16 vCPUs, summing to 85 s.", "BoltzTraP2, band interpolation and Boltzmann transport (14 atoms, 5 bands, 569 irreducible k-points): 11 s on 4 vCPUs (Intel Xeon).", "Together these used 25 vCPU-minutes."]}}